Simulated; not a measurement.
{"formula": "Mg3Sb2", "space_group": "P-3m1", "property": "point defect", "of": {"defect": "Al on Mg's site", "site": ["Mg", "2d", "1/3", "2/3", 0.3666]}, "method": {"name": "HSE06 supercell at one k-point, with the atoms held where r²SCAN+rVV10 left them after a search in PBEsol, and corrected for its size", "program": "VASP 6.6.1, with our DFT code for the band gap and the permittivities, and pydefect 0.10.1 for the correction", "known_error": "Twenty donors' levels were 0.13 eV from measured ones on average, but the eight deeper than 0.1 eV were 0.3 off and the worst 1.2."}, "notes": ["Charges from +1 to −1 were calculated, in a supercell of 50 atoms whose images lie 10.7 Å apart. There, at one mean-value k-point, away from Γ, VASP relaxed eleven defect structures with PBEsol, and then, with r²SCAN+rVV10, the best at each charge that the defect held. A relaxation stops, often at its first step in the second functional, once it is predicted to gain under 4 meV more in the first or 8 meV in the second, and that gain is counted. One that runs out of steps may have up to 50 meV left. The size correction (after Kumagai and Oba) uses a static permittivity of 25 to 27 by axis. Of two sites it is on the one that is lowest at a charge of +1, by 0.86 eV in PBEsol. Its other charges were started only there, and on another site its levels may differ.", "Only the nearest neighbours are listed, so longer bonds may be left out.", "A shallow level's depth isn't the hybrid's own, since the model takes its mass and permittivity from the study in r²SCAN.", "The remaining notes are on the crystal's structure and ground state.", "A real form can lie above another if it is made at high pressure or temperature. DFT can also misrank two forms, as r²SCAN puts rutile above anatase, and hcp Co above bcc.", "Without spin–orbit coupling, a narrow gap in r²SCAN+rVV10 of a compound of Sb, Te, Hg or Tl can be too wide as well as too narrow.", "With spin–orbit coupling a gap in r²SCAN+rVV10 is usually too narrow, so it needn't be nearer the real one than the gap without."], "caution": "Some of these results are doubtful; see the notes after them.", "values": {"host_band_gap_eV": 0.62, "stable_charges": [1, 0], "transition_levels": [{"charges": "+1/0", "above_valence_band_eV": 0.62, "below_conduction_band_eV": 0.0, "kind": "shallow donor"}]}, "structure": {"cell": {"a": 4.554, "c": 7.216}, "sites": [["Mg", "1a", 0, 0, 0], ["Mg", "2d", "1/3", "2/3", 0.3666], ["Sb", "2d", "1/3", "2/3", 0.7721]], "relaxed_in": "r²SCAN+rVV10", "starting_structure": "a measured one from the Crystallography Open Database"}, "ground_state": {"method": "r²SCAN+rVV10", "program": "our DFT code", "energy_above_hull_meV_per_atom": 7, "magnetic_order": "none"}, "notes_on_the_results": {"notes": ["VASP then ran HSE06 on two of the defect's structures and on the perfect cell, with the atoms held. Those are the states that were stable in r²SCAN or might become so, and the hybrid hasn't tested any other charge. The valence-band top is the perfect cell's highest level, moved by r²SCAN's step from its k-point to the true top, and the gap of 0.6 eV is HSE06's by our DFT code. These values leave out spin–orbit coupling, which narrows the ground state's gap by 0.12 eV.", "As the Fermi level rises through the gap, the defect's charge goes from +1 to 0. (+1/0) is shallow: no deeper state of its electron was found, and a hydrogen-like model with a calculated band mass of 0.22 free-electron masses binds it by under 0.01 eV. No negative state was found to be stable in the gap.", "Counting from the valence-band top, the study from r²SCAN+rVV10's energies, in the same gap, has (+1/0) shallow, under 0.01 eV from the conduction-band bottom by a hydrogen-like model.", "At a charge of +1, it has 4 Sb at 2.69 to 2.77 Å and 3 Mg at 3.18 Å, where Mg had 4 Sb at 2.81 to 2.93 Å and 3 Mg at 3.26 Å.", "In HSE06 some of the charge is in a band at a charge of 0, so that state is left out.", "At a charge of −1 the extra electrons spread widely from each of the search's usual starting structures that settled in PBEsol, whose conduction band lies too low. So four distorted starting structures were relaxed again at a k-point where that band lies 0.35 eV higher. None gave a settled structure with those electrons localised in the gap. A DX centre isn't ruled out.", "These further numbers aren't settled. A state at a charge of 0 isn't counted, since some of the charge is in a band. If it is counted, then by HSE06's own states, at +1 and 0, (+1/0) lies 0.01 eV below the conduction-band bottom. The energy of so spread an electron depends on the cell. At its one k-point, the perfect crystal's lowest empty level lies 0.25 eV above the conduction-band bottom, and the electron gains up to 0.10 eV by exchange with itself.", "The remaining notes are on the crystal's structure and ground state.", "The crystal lies 7 meV per atom above another structure of this formula, one from the Materials Project in space group Ia-3."]}, "run_times": {"this_property": ["Our DFT code, r²SCAN single point, 2 runs (5 atoms): 3 s (100 k-points) and 4 s (320 k-points) on 4 vCPUs (AMD EPYC).", "Our DFT code, r²SCAN single point with band energies, 4 runs (5 atoms): from 4 s (240 k-points, bands at 12 k-points) to 7 s (240 k-points, bands at 118 k-points) on 4 vCPUs (AMD EPYC), summing to 23 s.", "Our DFT code, HSE06 single point with band energies (5 atoms, 144 k-points, bands at 2 k-points): 33 s on 16 vCPUs (AMD EPYC).", "Our DFT code, r²SCAN DFPT Γ-point phonons, permittivity and Born charges with their ground state (5 atoms, 144 k-points, 1,152-point k-mesh for the density and further k-points of its own for the field's response): 46 s on 16 vCPUs (AMD EPYC).", "pydefect, finite-size charge corrections, 11 runs: 2 to 4 s each on 4 vCPUs (AMD EPYC), summing to 33 s.", "Its runs, timed or not, include those on the perfect crystal, and the semilocal search for the defect's structures."]}}